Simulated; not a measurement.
{"material": "amorphous Sn₅₀In₃₀Ge₂₀ oxide", "family": "amorphous oxide semiconductors", "design": {"base": "Sn", "second": "In", "second_percent": 30, "third": "Ge", "third_percent": 20, "fourth": null, "fourth_percent": 0}, "nominal_atomic_percent": {"Ge": 7.02, "In": 10.53, "O": 64.91, "Sn": 17.54}, "method": "One cell of this glass, which learned potentials quenched from the melt and DFT then relaxed. One cell's values scatter about the glass's. Springs kept the hot anions from pairing. So fast a quench leaves more disorder than a real glass has, and the composition may really crystallise or unmix. VASP then calculated the cells in r²SCAN+rVV10 at one k-point, without spin. A cell counts as relaxed if no force is over 0.15 eV/Å. A learned potential proposes how the ions follow a strain or a field, and directions in which it slides are pinned. That can leave one cell's modulus a fifth too high. The moduli are Voigt's averages, an upper bound. Neighbours are counted within 1.32 times the cation's usual distance to its three nearest anions, and their means are over the cations. The mean bond length averages each kind of bond's median. The formation energy is from the elements' crystals and molecules, whose runs had their own cutoff and k-meshes, with no correction. The electrons' responses are plain r²SCAN's. The spectrum is of independent electrons on a finer mesh, with the empty bands raised by HSE06's shift. Tauc's line is fitted where α is 30,000 to 200,000 per cm, and no gap is given where it ends well below the cells' lowest transitions. The index is at 633 nm, from ε∞ in a finite field, with that spectrum's dispersion.", "check_against_measurements": {"summary": "Against measurements on dense films and bulk glasses of oxides and oxynitrides, this method's mean error, and its root-mean-square error in a change, were: density 1% low and 5% (45 cases); Young's modulus 18% low and 21% (29 cases); index 1% high and 3% (34 cases); dielectric constant κ 3% low and 37% (76 cases); Tauc gap 13% low and 23% (31 cases, and 1 with no value). Over amorphous materials of all sorts, they were 1% high and 2% for 50 bond lengths, and 1% high and 13% for 53 coordination numbers. No formation energy or thermal conductivity was compared.", "properties": {"density": {"bar": "met", "least_change_taken_as_resolved": "12%"}, "Young's modulus": {"bar": "missed, with an error in a change of 21% (23% among films), against a bar of 11% and 64% for predicting no change", "least_change_taken_as_resolved": "26%"}, "refractive index": {"bar": "missed, with an error in a change of 4.1% among films, against a bar of 3.5% and 19% for predicting no change", "least_change_taken_as_resolved": "7%"}, "dielectric constant κ": {"bar": "missed, with an error in a change of 37% (45% among films), against a bar of 15% and 90% for predicting no change", "least_change_taken_as_resolved": "57%"}, "mean bond length": {"bar": "missed, with an error in a change of 2.7% among films, against a bar of 2% and 22% for predicting no change", "least_change_taken_as_resolved": "4%"}, "mean coordination number": {"bar": "missed, with an error in a change of 13% (15% among films), against a bar of 10% and 69% for predicting no change", "least_change_taken_as_resolved": "17%"}}}, "atoms_in_the_cell": {"Ge": 6, "In": 12, "O": 66, "Sn": 18}, "density_g_per_cm3": 6.526, "youngs_modulus_gpa": 125.265, "mean_coordination": 5.806, "mean_bond_length_angstrom": 2.063, "formation_energy_ev_per_atom": -1.768, "bulk_modulus_gpa": 123.503, "shear_modulus_gpa": 47.058, "failures": [], "structure_from_the_learned_potential": {"cubic_cell_side_angstrom": 10.85, "positions_angstrom": {"Ge": [[3.235, 0.11, 2.591], [5.537, 4.3, 1.768], [4.294, 2.708, 4.265], [7.152, 6.921, 7.495], [0.717, 10.655, 4.836], [10.438, 2.213, 10.15]], "In": [[6.179, 6.183, 4.375], [0.635, 2.002, 7.148], [5.621, 10.77, 9.315], [10.49, 7.934, 9.363], [4.214, 7.711, 7.219], [10.788, 5.249, 0.964], [8.472, 3.639, 2.167], [9.609, 4.896, 8.299], [4.34, 3.057, 7.67], [0.018, 7.598, 6.256], [6.298, 10.417, 6.118], [2.943, 5.718, 1.789]], "O": [[9.165, 9.5, 9.85], [0.205, 0.751, 8.933], [4.007, 3.978, 0.942], [2.991, 0.552, 9.73], [6.826, 7.839, 3.371], [7.967, 4.574, 9.628], [5.058, 3.461, 5.648], [7.314, 10.559, 7.996], [10.203, 0.632, 0.507], [9.759, 0.95, 6.461], [6.834, 5.468, 1.368], [1.679, 5.886, 0.015], [6.942, 10.184, 2.153], [2.471, 9.956, 1.201], [1.378, 8.953, 9.978], [3.937, 9.405, 8.488], [4.132, 7.331, 1.013], [9.959, 3.138, 3.901], [6.431, 3.272, 7.898], [2.153, 1.527, 2.296], [4.361, 9.415, 2.979], [9.076, 4.116, 6.389], [7.951, 10.144, 4.84], [9.603, 6.449, 10.532], [0.486, 5.533, 5.407], [6.612, 5.623, 6.397], [7.195, 1.722, 5.461], [9.013, 7.008, 5.019], [5.208, 2.023, 9.746], [10.229, 9.02, 7.605], [2.99, 4.945, 7.053], [9.79, 3.432, 0.486], [2.812, 3.727, 4.29], [4.395, 0.992, 1.36], [9.568, 8.974, 2.069], [2.171, 7.617, 6.066], [8.056, 1.67, 2.712], [4.113, 0.989, 4.121], [1.302, 2.168, 0.01], [1.192, 1.665, 5.1], [6.297, 8.231, 6.722], [3.41, 6.964, 9.019], [8.845, 6.792, 7.821], [3.235, 3.761, 9.332], [5.547, 2.901, 2.985], [0.197, 3.455, 8.742], [7.546, 4.486, 4.176], [6.725, 3.065, 0.881], [1.28, 4.39, 2.321], [10.441, 0.49, 3.595], [8.883, 1.918, 9.137], [4.34, 6.803, 5.237], [0.495, 6.281, 8.213], [6.344, 6.83, 9.052], [7.208, 0.673, 10.821], [2.093, 10.059, 3.829], [4.795, 5.385, 2.979], [5.063, 9.49, 10.842], [2.335, 6.815, 3.506], [9.45, 5.471, 2.561], [10.618, 9.075, 4.782], [5.026, 0.775, 7.329], [7.353, 8.144, 0.57], [2.676, 1.922, 7.255], [1.386, 10.394, 6.508], [4.188, 9.549, 5.844]], "Sn": [[1.077, 2.718, 3.407], [8.775, 8.619, 3.818], [9.289, 10.715, 8.173], [8.857, 1.159, 4.554], [2.513, 5.633, 5.229], [3.339, 8.546, 10.388], [3.207, 8.457, 4.396], [3.381, 2.292, 10.744], [2.175, 5.384, 8.913], [6.317, 1.211, 1.811], [7.568, 6.361, 10.571], [9.563, 5.094, 4.573], [7.108, 3.618, 6.063], [8.575, 10.092, 0.778], [7.139, 2.717, 9.713], [5.739, 8.541, 1.712], [1.244, 0.025, 10.728], [3.178, 10.833, 7.22]]}}, "structure_relaxed_by_dft": {"cubic_cell_side_angstrom": 10.84, "positions_angstrom": {"Ge": [[3.244, 0.1, 2.59], [5.531, 4.301, 1.773], [4.287, 2.695, 4.262], [7.142, 6.922, 7.479], [0.721, 10.641, 4.829], [10.435, 2.218, 10.146]], "In": [[6.173, 6.181, 4.373], [0.636, 2.015, 7.137], [5.619, 10.761, 9.311], [10.475, 7.927, 9.35], [4.218, 7.696, 7.219], [10.769, 5.266, 0.97], [8.476, 3.622, 2.176], [9.6, 4.886, 8.292], [4.332, 3.058, 7.663], [0.029, 7.596, 6.251], [6.289, 10.42, 6.104], [2.935, 5.709, 1.791]], "O": [[9.169, 9.505, 9.839], [0.211, 0.76, 8.915], [3.997, 3.969, 0.952], [2.985, 0.555, 9.707], [6.835, 7.818, 3.353], [7.952, 4.575, 9.615], [5.052, 3.457, 5.644], [7.308, 10.555, 7.982], [10.195, 0.632, 0.513], [9.75, 0.958, 6.449], [6.776, 5.515, 1.342], [1.67, 5.885, 0.013], [6.929, 10.172, 2.152], [2.464, 9.951, 1.196], [1.371, 8.942, 9.968], [3.926, 9.387, 8.483], [4.123, 7.314, 1.011], [9.948, 3.133, 3.908], [6.429, 3.251, 7.891], [2.185, 1.545, 2.302], [4.362, 9.389, 2.972], [9.067, 4.109, 6.389], [7.945, 10.129, 4.828], [9.584, 6.454, 10.533], [0.487, 5.521, 5.399], [6.604, 5.613, 6.393], [7.184, 1.711, 5.453], [8.994, 6.996, 5.033], [5.206, 2.026, 9.755], [10.204, 9.014, 7.587], [2.978, 4.929, 7.044], [9.785, 3.436, 0.494], [2.804, 3.719, 4.284], [4.397, 0.984, 1.352], [9.564, 8.961, 2.066], [2.17, 7.606, 6.064], [8.059, 1.65, 2.707], [4.139, 0.967, 4.122], [1.305, 2.17, 0.028], [1.204, 1.662, 5.093], [6.298, 8.233, 6.688], [3.402, 6.947, 9.009], [8.83, 6.791, 7.842], [3.238, 3.758, 9.33], [5.543, 2.892, 2.985], [0.22, 3.468, 8.744], [7.537, 4.473, 4.17], [6.731, 3.079, 0.891], [1.265, 4.397, 2.326], [10.442, 0.495, 3.579], [8.882, 1.933, 9.128], [4.339, 6.793, 5.239], [0.491, 6.276, 8.203], [6.308, 6.813, 9.029], [7.203, 0.681, 10.811], [2.098, 10.047, 3.824], [4.781, 5.372, 2.997], [5.057, 9.475, 10.831], [2.33, 6.813, 3.501], [9.429, 5.475, 2.564], [10.61, 9.059, 4.767], [5.019, 0.781, 7.328], [7.351, 8.157, 0.543], [2.672, 1.922, 7.245], [1.388, 10.369, 6.503], [4.18, 9.547, 5.84]], "Sn": [[1.069, 2.712, 3.397], [8.769, 8.6, 3.813], [9.283, 10.712, 8.159], [8.853, 1.151, 4.547], [2.515, 5.623, 5.22], [3.332, 8.532, 10.38], [3.208, 8.447, 4.397], [3.377, 2.288, 10.743], [2.166, 5.369, 8.905], [6.312, 1.212, 1.812], [7.551, 6.366, 10.545], [9.55, 5.09, 4.575], [7.098, 3.608, 6.057], [8.566, 10.083, 0.778], [7.135, 2.719, 9.709], [5.738, 8.519, 1.701], [1.24, 0.026, 10.712], [3.173, 10.821, 7.226]]}}, "run_times": ["melt and quench on the learned potential PET-MAD-S 1.6 (with VASP's single points, to correct its pressure), 6 runs (97 to 102 atoms): 2,391 to 3,653 s each on 16 vCPUs (AMD EPYC, Intel Xeon).", "r²SCAN+rVV10 relaxation in VASP, 6 runs (97 to 102 atoms): 833 to 2,267 s each on 16 vCPUs (AMD EPYC, Intel Xeon).", "r²SCAN response to a field in VASP, 4 runs (97 atoms): 1,376 to 4,708 s each on 16 vCPUs (AMD EPYC, Intel Xeon).", "r²SCAN+rVV10 force constants in VASP, 4 runs (97 atoms): 1,224 to 1,838 s each on 16 vCPUs (AMD EPYC).", "r²SCAN+rVV10 elastic constants in VASP, 6 runs (97 to 102 atoms): 2,064 to 3,286 s each on 16 vCPUs (AMD EPYC, Intel Xeon).", "HSE06 levels in VASP, 4 runs (97 atoms): 231 to 330 s each on 16 vCPUs (AMD EPYC, Intel Xeon).", "r²SCAN optical spectrum in VASP, 4 runs (97 atoms): 1,332 to 3,727 s each on 16 vCPUs (AMD EPYC, Intel Xeon)."]}